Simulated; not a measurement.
{"formula": "BiO2", "space_group": "R3m", "property": "band gap", "method": {"name": "HSE06, without phonons or spin–orbit coupling", "program": "dft", "known_error": "In our tests HSE06 and r²SCAN disagreed on which magnets are half-metals, as on Co₂MnSi and Co₂FeSi, and we have no test of one spin's gap against measurement."}, "notes": ["HSE06 exaggerates a metal's splitting of the spins, and can make a half-metal of one that really has no such gap, or no moments.", "The calculation keeps the crystal's symmetry, so it could miss a gap that needs orbitals or charges to order, or atoms to pair.", "The remaining notes are on the crystal's structure and ground state.", "Without a U, r²SCAN can turn an insulating oxide or halide with moments into a metal.", "r²SCAN can give a metal moments that are too large, or that the real one lacks, and can choose the wrong order."], "caution": "The crystal's structure or ground state is in some doubt; see the notes after the results.", "values": {"band_gap_eV": 0.0, "gap_of_one_spin_eV": 1.86, "sizes_of_the_largest_moments_within_atomic_spheres_μB": {"O": 0.37}}, "measured": ["Measured on Bi2O4 (monoclinic, C2/c): optical gap 2.0 eV (powder, UV-Vis diffuse reflectance).", "Measured on BiO2 (C2/c): optical gap 2.0 eV (at an unstated temperature)."], "structure": {"cell": {"a": 7.782, "c": 9.617}, "sites": [["Bi", "3a", 0, 0, 0], ["Bi", "9b", 0.1664, 0.8336, 0.3374], ["O", "3a", 0, 0, 0.2968], ["O", "3a", 0, 0, 0.7879], ["O", "9b", 0.1415, 0.8585, 0.0762], ["O", "9b", 0.1435, 0.8565, 0.5741]], "relaxed_in": "r²SCAN", "starting_structure": "a calculated one from the Materials Project"}, "ground_state": {"method": "r²SCAN", "program": "dft", "energy_above_hull_meV_per_atom": 124, "band_gap_eV": 0.0, "band_gap_with_spin_orbit_eV": 0.0, "magnetic_order": "ferromagnetic"}, "notes_on_the_results": {"notes": ["The valence and conduction bands overlap, by at least 0.50 eV.", "It is a half-metal in HSE06: the majority spin has a gap of 1.86 eV, with the Fermi level about 0.6 eV above the gap's lower edge.", "In r²SCAN it is a half-metal too.", "The remaining notes are on the crystal's structure and ground state.", "The crystal lies 124 meV per atom above another structure of this formula, a measured one (COD 9009765) in space group C2/c."]}, "run_times": {"this_property": ["HSE06 single point with band energies (12 atoms, 108 k-points, bands at 4 k-points, spin-polarised): 58 s on 16 vCPUs (AMD EPYC)."]}}